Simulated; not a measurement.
{"formula": "SrW0.25Mo0.75O4", "space_group": "I4_1/a", "property": "random alloy", "of": {"alloy": "SrW1-xMoxO4", "x": 0.75}, "method": {"name": "r²SCAN on a special quasirandom cell of 120 atoms, at 0 K and without the entropy of mixing; the gap is HSE06's without spin–orbit coupling, self-consistent on one k-point, plus what a dense mesh adds in the end members, and with degenerate band edges averaged", "program": "The DFT code, and icet 4.0 for the arrangement", "known_error": "In our tests on 35 oxides of early transition metals to which it gave over 4 eV, HSE06's gap was always wider than the measured one, mostly an edge of absorption, by 1.0 eV on average; in 15 alloys, mostly of tetrahedral semiconductors, its bowing was 0.2 eV off on average."}, "notes": ["A point with no name holds a band edge of an end member, and in the alloy may lie on a valley's slope.", "In our tests two codes' mixing energies differed by up to 1.3 meV per atom, which here would be 0.04 eV in the interaction parameter.", "The distances are means over each shared site's 4 nearest atoms.", "The formation energy is relative to fcc Sr (ferromagnetic in r²SCAN, unlike the real metal; the moments lower that metal by about 8 meV per Sr atom), bcc Mo, bcc W and O₂ molecules.", "Coordinates of k are in the reciprocal axes of the conventional cell."], "structure": {"origin_choice": 2, "cell": {"a": 5.417, "c": 11.967}, "sites": [["Sr", "4a", 0, 0.25, 0.125], [{"W": 0.25, "Mo": 0.75}, "4b", 0, 0.25, 0.625], ["O", "16f", 0.1388, 0.0141, 0.7068]], "relaxed_in": "r²SCAN", "starting_structure": "one between the relaxed SrWO4 and SrMoO4, both begun in the structure of SrWO4, which is a calculated one from the Materials Project"}, "values": {"band_gap_eV": 5.32, "band_gap_with_spin_orbit_eV": 5.31, "gap_type": "direct", "valence_top_at": "Γ", "conduction_bottom_at": "Γ", "gaps_to_the_conduction_edge_at_other_points_eV": {"near k = (0.36, 0.54, 0)": 5.57}, "bowing_at_this_x_eV": 0.73, "end_members_gaps_in_this_structure_eV": {"SrWO4": 6.07, "SrMoO4": 5.25}, "mixing_energy_meV_per_atom": 0.0, "interaction_parameter_eV_per_shared_site": 0.002, "formation_energy_eV_per_atom": -2.801, "density_g_per_cm3": 5.1, "volume_Å3_per_atom": 14.63, "volume_above_vegards_law_percent": 0.0, "mean_nearest_neighbour_distances_Å": {"W–O": 1.79, "Mo–O": 1.77}}, "ground_state": {"method": "r²SCAN", "program": "dft", "energy_above_hull_meV_per_atom": 0}, "notes_on_the_results": {"notes": ["The structure is the supercell's average, in SrWO4's symmetry, and the atoms lie up to 0.02 Å from its sites. A learned potential took the relaxation's first steps, and DFT finished it."]}, "run_times": {"this_property": ["r²SCAN single point, 7 runs (12 atoms): from 3 s (32 k-points) to 13 s (200 k-points) on 4 vCPUs (AMD EPYC), summing to 57 s.", "r²SCAN relaxation, 2 runs (12 atoms, 75 k-points, 5 steps): 6 to 11 s each on 4 vCPUs (AMD EPYC).", "r²SCAN relaxation (120 atoms, 2×2×2 k-mesh, 4 steps): 91 s on 16 vCPUs (AMD EPYC).", "r²SCAN single point with band energies, 6 runs (12 atoms): from 6 s (75 k-points, bands at 3 k-points) to 12 s (75 k-points, bands at 49 k-points) on 4 vCPUs (AMD EPYC), summing to 49 s.", "r²SCAN single point with band energies (120 atoms, 1 k-point, bands at 5 k-points): 52 s on 16 vCPUs (AMD EPYC).", "r²SCAN+SOC single point with band energies, 3 runs (12 atoms): from 7 s (32 k-points, bands at 6 k-points) to 13 s (10 k-points, bands at 2 k-points) on 4 vCPUs (AMD EPYC), summing to 32 s.", "r²SCAN+SOC single point with band energies (120 atoms, 1 k-point, bands at 1 k-point): 88 s on 16 vCPUs (AMD EPYC).", "The learned potential PET-MAD, first guess at the structure, which DFT may not use (12 atoms): 11 s on 4 vCPUs (Intel Xeon).", "The learned potential PET-MAD, relaxations of the shaken end members, with the choice of their supercell (120 atoms): 36 s on 4 vCPUs (Intel Xeon).", "HSE06 single point with band energies, 4 runs (12 atoms, bands at 2 k-points): from 13 s (32 k-points) to 23 s (10 k-points) on 16 vCPUs (AMD EPYC), summing to 69 s.", "icet and the learned potential PET-MAD, search for a special quasirandom structure, and its relaxation to start DFT from (120 atoms): 27 s on 4 vCPUs (Intel Xeon).", "HSE06 single point with unfolded bands (120 atoms, 1 k-point, bands at 2 k-points): 27 min on 16 vCPUs (AMD EPYC).", "Together these used 8.9 vCPU-hours.", "Of these, the runs added for a random alloy's supercell (methods run: r²SCAN, a learned potential, HSE06, r²SCAN+SOC) used 8.9 vCPU-hours.", "A calculation may also rest on runs that weren't added for it.", "Its runs, timed or not, include those on its pure end members."]}}